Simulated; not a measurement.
{"series": "Core levels after a step on α-cristobalite SiO₂(101) with 4.9 single silanols per nm²: first a precursor of Zr binds at O–H and loses NMe₂ as HNMe₂; and in this step NH₃ replaces the grafted group's NMe₂ with NH₂, releasing HNMe₂", "what_changes": "the rest of the precursor", "about": "These values are gathered from the members' own records, and the series may have further members that aren't given here. A pair of members is compared in the methods that have both. The methods disagree on it if two put it in opposite orders, each by more than any stated margin, and it's otherwise too close to tell if one is within that margin. Signs are counted likewise. A percentage is null where the mean size is within the margin. Agreement between methods doesn't show that they're right.", "quantities": [{"quantity": "Zr 3d5/2 binding energy from the clean face's vacuum level, in eV", "methods_and_checks": ["Plane-wave PAW DFT in VASP 6.6.1, as the difference of total energies with and without a core hole, corrected on a surface for the hole's periodic images. Each functional takes the same structure, which r²SCAN+rVV10 in our DFT code relaxed, mostly from a learned potential's proposal. Each element's binding energies are tied to one measured line, so the functionals' agreement on their size shows little, and it's their changes between members that test them. The runs have a frozen core, and on our test molecules r²SCAN's 2p shifts of Al, Si, P and S were on average 6 to 7% larger than all-electron PySCF's, by up to 0.6 eV, and some metals' were off by as large a share or more. A small shift whose initial- and final-state parts nearly cancel can be off by a larger one. A member with unlike atoms of an element gives the sort that its note names. Unless the quantity names an element, that atom can be of another element from one member to the next, as the one that binds comes first. Outside metals each face has its own zero, its vacuum level, so a change of binding energy between faces includes that of their potentials, and spectra wouldn't show it as it stands. Members can differ in their site and coverage, and their own records have the known errors."], "members": [{"member": "Zr(NMe₂)₄", "note": "3d5/2 of Zr in C4H14N3Zr, bonded to 3 N, and to 2 O of the surface; its own record has a doubt; its sort is unchecked against measurements", "r²SCAN": 186.24, "HSE06": 186.24, "PBEsol": 185.93}, {"member": "ZrCp(NMe₂)₃", "note": "3d5/2 of Zr in C7H13N2Zr, bonded to 2 N and 5 C, and to O of the surface; its own record has a doubt; its sort is unchecked against measurements", "r²SCAN": 186.51, "HSE06": 186.44, "PBEsol": 186.22}], "agreement": {"margin": 0.1, "all methods": {"on_each_member's_sign": {"agree": 2, "disagree": 0}, "on_each_pair's_order": {"agree": 1, "disagree": 0}}, "HSE06 against r²SCAN": {"on_each_member's_sign": {"agree": 2, "disagree": 0}, "on_each_pair's_order": {"agree": 1, "disagree": 0}, "mean_difference": -0.035, "mean_absolute_difference_as_percent_of_the_mean_size": 0.0, "mean_absolute_difference_in_changes_between_members_as_percent_of_their_mean_size": 25.9}, "PBEsol against r²SCAN": {"on_each_member's_sign": {"agree": 2, "disagree": 0}, "on_each_pair's_order": {"agree": 1, "disagree": 0}, "mean_difference": -0.3, "mean_absolute_difference_as_percent_of_the_mean_size": 0.2, "mean_absolute_difference_in_changes_between_members_as_percent_of_their_mean_size": 7.4}}}, {"quantity": "N 1s binding energy from the clean face's vacuum level, in eV", "methods_and_checks": ["Plane-wave PAW DFT in VASP 6.6.1, as the difference of total energies with and without a core hole, corrected on a surface for the hole's periodic images. Each functional takes the same structure, which r²SCAN+rVV10 in our DFT code relaxed, mostly from a learned potential's proposal. Each element's binding energies are tied to one measured line, so the functionals' agreement on their size shows little, and it's their changes between members that test them. The runs have a frozen core, and on our test molecules r²SCAN's 2p shifts of Al, Si, P and S were on average 6 to 7% larger than all-electron PySCF's, by up to 0.6 eV, and some metals' were off by as large a share or more. A small shift whose initial- and final-state parts nearly cancel can be off by a larger one. A member with unlike atoms of an element gives the sort that its note names. Unless the quantity names an element, that atom can be of another element from one member to the next, as the one that binds comes first. Outside metals each face has its own zero, its vacuum level, so a change of binding energy between faces includes that of their potentials, and spectra wouldn't show it as it stands. Members can differ in their site and coverage, and their own records have the known errors."], "members": [{"member": "Zr(NMe₂)₄", "note": "1s of N in C4H14N3Zr, bonded to 2 H and Zr; its own record has a doubt; its sort is unchecked against measurements", "r²SCAN": 403.32, "HSE06": 403.36, "PBEsol": 403.36}, {"member": "ZrCp(NMe₂)₃", "note": "1s of N in C7H13N2Zr, bonded to 2 H and Zr; its own record has a doubt; its sort is unchecked against measurements", "r²SCAN": 403.36, "HSE06": 403.38, "PBEsol": 403.42}], "agreement": {"margin": 0.1, "all methods": {"on_each_member's_sign": {"agree": 2, "disagree": 0}, "on_each_pair's_order": {"agree": 0, "disagree": 0, "too_close_to_tell": 1}}, "HSE06 against r²SCAN": {"on_each_member's_sign": {"agree": 2, "disagree": 0}, "on_each_pair's_order": {"agree": 0, "disagree": 0, "too_close_to_tell": 1}, "mean_difference": 0.03, "mean_absolute_difference_as_percent_of_the_mean_size": 0.0, "mean_absolute_difference_in_changes_between_members_as_percent_of_their_mean_size": null}, "PBEsol against r²SCAN": {"on_each_member's_sign": {"agree": 2, "disagree": 0}, "on_each_pair's_order": {"agree": 0, "disagree": 0, "too_close_to_tell": 1}, "mean_difference": 0.05, "mean_absolute_difference_as_percent_of_the_mean_size": 0.0, "mean_absolute_difference_in_changes_between_members_as_percent_of_their_mean_size": null}}}, {"quantity": "C 1s binding energy from the clean face's vacuum level, in eV", "methods_and_checks": ["Plane-wave PAW DFT in VASP 6.6.1, as the difference of total energies with and without a core hole, corrected on a surface for the hole's periodic images. Each functional takes the same structure, which r²SCAN+rVV10 in our DFT code relaxed, mostly from a learned potential's proposal. Each element's binding energies are tied to one measured line, so the functionals' agreement on their size shows little, and it's their changes between members that test them. The runs have a frozen core, and on our test molecules r²SCAN's 2p shifts of Al, Si, P and S were on average 6 to 7% larger than all-electron PySCF's, by up to 0.6 eV, and some metals' were off by as large a share or more. A small shift whose initial- and final-state parts nearly cancel can be off by a larger one. A member with unlike atoms of an element gives the sort that its note names. Unless the quantity names an element, that atom can be of another element from one member to the next, as the one that binds comes first. Outside metals each face has its own zero, its vacuum level, so a change of binding energy between faces includes that of their potentials, and spectra wouldn't show it as it stands. Members can differ in their site and coverage, and their own records have the known errors."], "members": [{"member": "Zr(NMe₂)₄", "note": "1s of C in C4H14N3Zr, bonded to 3 H and N; its own record has a doubt; its sort is unchecked against measurements", "r²SCAN": 290.77, "HSE06": 290.79, "PBEsol": 290.74}, {"member": "ZrCp(NMe₂)₃", "note": "1s of C in C7H13N2Zr, bonded to 3 H and N; its own record has a doubt; its sort is unchecked against measurements", "r²SCAN": 291.28, "HSE06": 291.3, "PBEsol": 291.25}], "agreement": {"margin": 0.1, "all methods": {"on_each_member's_sign": {"agree": 2, "disagree": 0}, "on_each_pair's_order": {"agree": 1, "disagree": 0}}, "HSE06 against r²SCAN": {"on_each_member's_sign": {"agree": 2, "disagree": 0}, "on_each_pair's_order": {"agree": 1, "disagree": 0}, "mean_difference": 0.02, "mean_absolute_difference_as_percent_of_the_mean_size": 0.0, "mean_absolute_difference_in_changes_between_members_as_percent_of_their_mean_size": 0.0}, "PBEsol against r²SCAN": {"on_each_member's_sign": {"agree": 2, "disagree": 0}, "on_each_pair's_order": {"agree": 1, "disagree": 0}, "mean_difference": -0.03, "mean_absolute_difference_as_percent_of_the_mean_size": 0.0, "mean_absolute_difference_in_changes_between_members_as_percent_of_their_mean_size": 0.0}}}, {"quantity": "shift from the substrate's own line, of a surface atom that the species has changed, in eV", "methods_and_checks": ["Plane-wave PAW DFT in VASP 6.6.1, as the difference of total energies with and without a core hole, corrected on a surface for the hole's periodic images. Each functional takes the same structure, which r²SCAN+rVV10 in our DFT code relaxed, mostly from a learned potential's proposal. Each element's binding energies are tied to one measured line, so the functionals' agreement on their size shows little, and it's their changes between members that test them. The runs have a frozen core, and on our test molecules r²SCAN's 2p shifts of Al, Si, P and S were on average 6 to 7% larger than all-electron PySCF's, by up to 0.6 eV, and some metals' were off by as large a share or more. A small shift whose initial- and final-state parts nearly cancel can be off by a larger one. A member with unlike atoms of an element gives the sort that its note names. Unless the quantity names an element, that atom can be of another element from one member to the next, as the one that binds comes first. Outside metals each face has its own zero, its vacuum level, so a change of binding energy between faces includes that of their potentials, and spectra wouldn't show it as it stands. Members can differ in their site and coverage, and their own records have the known errors."], "members": [{"member": "Zr(NMe₂)₄", "note": "1s of surface O bonded to Si, and to Zr of the species; its own record has a doubt; its sort is unchecked against measurements", "r²SCAN": -1.69, "HSE06": -1.68, "PBEsol": -1.63}, {"member": "ZrCp(NMe₂)₃", "note": "1s of surface O bonded to Si, and to Zr of the species; its own record has a doubt; its sort is unchecked against measurements", "r²SCAN": -1.54, "HSE06": -1.55, "PBEsol": -1.46}], "agreement": {"margin": 0.1, "all methods": {"on_each_member's_sign": {"agree": 2, "disagree": 0}, "on_each_pair's_order": {"agree": 1, "disagree": 0}}, "HSE06 against r²SCAN": {"on_each_member's_sign": {"agree": 2, "disagree": 0}, "on_each_pair's_order": {"agree": 1, "disagree": 0}, "mean_difference": 0.0, "mean_absolute_difference_as_percent_of_the_mean_size": 0.6, "mean_absolute_difference_in_changes_between_members_as_percent_of_their_mean_size": 13.3}, "PBEsol against r²SCAN": {"on_each_member's_sign": {"agree": 2, "disagree": 0}, "on_each_pair's_order": {"agree": 1, "disagree": 0}, "mean_difference": 0.07, "mean_absolute_difference_as_percent_of_the_mean_size": 4.3, "mean_absolute_difference_in_changes_between_members_as_percent_of_their_mean_size": 13.3}}}]}